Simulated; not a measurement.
{"formula": "Pd4AuSe", "space_group": "C2/c", "property": "Mössbauer parameters", "of": {"nucleus": "197Au"}, "method": {"name": "r²SCAN", "program": "dft", "known_error": "Those of linear gold(I) were 11 to 38% too small, and those of square-planar gold(III) up to 1.9 mm/s off, most of all where the measured one is near zero."}, "notes": ["Spin–orbit coupling is left out, which can move the gradients at and beside Au. In our tests it moved some heavy elements' by next to nothing, and Bi's in Bi₂Se₃ by over half."], "structure": {"cell": {"a": 14.102, "b": 5.287, "c": 5.43, "beta": 99.1}, "sites": [["Pd", "8f", 0.0824, 0.0936, 0.9323], ["Pd", "8f", 0.1672, 0.3621, 0.5777], ["Au", "4e", 0, 0.408, 0.25], ["Se", "4c", 0.25, 0.25, 0]], "relaxed_in": "r²SCAN", "starting_structure": "a calculated one from the Alexandria database"}, "values": {"sites": {"Au": {"isomer_shift_mm_per_s": null, "quadrupole_splitting_mm_per_s": 0.35, "Vzz_1e21_V_per_m2": 3.22, "asymmetry": 0.4, "Vzz_axis": "towards a neighbouring Pd"}}}, "ground_state": {"method": "r²SCAN", "program": "dft", "energy_above_hull_meV_per_atom": 94, "magnetic_order": "none"}, "notes_on_the_results": {"notes": ["The parameters are for atoms at rest. Velocities are for the γ ray of 77.3 keV. The splitting has the sign of eQVzz, for the ground level's tabulated quadrupole moment Q of +547 mb (Stone, IAEA, INDC(NDS)-0833, 2021).", "At Au the isomer shift comes out as +0.55 mm/s.", "By Löwdin's projections in the DFT code, Au's d orbitals hold 9.75 electrons, and dxy + dx²−y² − (dxz + dyz)/2 − dz² is +0.02, with z along the axis of Vzz. These counts move charge from anions to cations, so they compare only between sites with like neighbours, and to about 0.03 electron. A positive imbalance makes Vzz more positive, but uneven p orbitals, which aren't counted, often outweigh it.", "The isomer shift is against a source in Pt, from the density at the nucleus by a straight line that is fitted to the measured shifts of 12 sites. It misses those by nearly a fifth of their range, so the shift isn't given as a value."]}, "run_times": {"this_property": ["r²SCAN single point with electric field gradients (12 atoms, 960 k-points): 40 s on 16 vCPUs (Intel Xeon).", "r²SCAN single point with electric field gradients on a coarser k-mesh as a check (12 atoms, 480 k-points): 2.4 min on 4 vCPUs (Intel Xeon).", "r²SCAN single point (12 atoms, 480 k-points): 34 s on 16 vCPUs (Intel Xeon).", "Together these used 29 vCPU-minutes."]}}